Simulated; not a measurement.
{"formula": "InMo6Se8", "space_group": "R-3", "property": "relaxed structure and formation energy", "method": {"name": "r²SCAN", "program": "dft", "known_error": "On compounds other than oxides and halides in our tests, it missed measured formation enthalpies by 0.06 eV per atom and volumes by 1.6% on average. Its competing phases and elements may have used one too. Put on one zero, their energies agreed within 0.13 meV per atom in nine of ten, but about one magnetic run in fifty ended in another state."}, "notes": ["A learned potential took the relaxation's first steps, and DFT finished it. No distortion of lower symmetry was looked for, except any that an order of spins or orbitals brings, so the crystal may be unstable against one.", "The hull is built from a list of measured and predicted phases of these elements, in the same method. Most of those were relaxed by a learned potential and then loosely by DFT, which in a few left the potential's cell as it was.", "In our tests the cohesive energies of 22 transition metals missed by 0.4 eV per atom on average, and a compound carries its elements' errors in proportion.", "The states at the Fermi level are averaged over about 0.1 eV.", "A label such as Se1 counts that element's sites, in the structure's order.", "The formation energy is relative to tetragonal In, bcc Mo and trigonal Se.", "Our list of phases has no other structure of this formula, so none was compared."], "values": {"formation_energy_eV_per_atom": -0.584, "energy_above_hull_meV_per_atom": 32, "cohesive_energy_eV_per_atom": 4.34, "band_gap_eV": 0.0, "states_at_fermi_level_per_eV_per_atom": 0.63, "unenhanced_sommerfeld_coefficient_mJ_per_K2_per_mol_of_atoms": 1.48, "density_g_per_cm3": 6.74, "volume_Å3_per_atom": 21.71, "magnetic_order": "none", "dimensions_of_bonding": 3, "is_polar": false, "nearest_neighbours_Å": {"Mo–Se": 2.51, "In–Se": 2.95}, "neighbours": {"In": "8 Se (2 at 2.95 and 6 at 3.29 Å)", "Mo": "5 Se at 2.51 to 2.77 Å and 4 Mo (2 at 2.66 and 2 at 2.70 Å)", "Se1": "3 Mo at 2.51 Å and 1 In at 2.95 Å", "Se2": "4 Mo at 2.58 to 2.77 Å and 1 In at 3.29 Å"}, "lowest_mixture_of_other_formulas": [{"formula": "MoSe2", "space_group": "R3m", "share_of_atoms": 0.5, "formation_energy_eV_per_atom": -0.749, "structure_is_from": "the Materials Project"}, {"formula": "InMo3Se3", "space_group": "P6_3/m", "share_of_atoms": 0.467, "formation_energy_eV_per_atom": -0.52, "structure_is_from": "the Materials Project"}, {"formula": "Mo", "share_of_atoms": 0.033}], "energy_above_that_mixture_meV_per_atom": 32}, "measured": ["Measured: band gap 0 eV (Mo6PbS8 type, a metal, no gap)."], "structure": {"cell": {"a": 9.661, "c": 12.086}, "sites": [["In", "3a", 0, 0, 0], ["Mo", "18f", 0.0122, 0.1648, 0.4084], ["Se", "6c", 0, 0, 0.2437], ["Se", "18f", 0.0078, 0.3705, 0.2506]], "relaxed_in": "r²SCAN", "before_relaxation": {"source": "a calculated one from the Materials Project", "space_group": "R-3", "cell": {"a": 9.688, "c": 12.162}, "sites": [["In", "3a", 0, 0, 0], ["Mo", "18f", 0.0137, 0.1672, 0.4074], ["Se", "6c", 0, 0, 0.2437], ["Se", "18f", 0.0067, 0.3713, 0.2503]]}}, "notes_on_the_results": {"notes": ["The relaxed crystal is itself among the listed phases, one from the Materials Project, and the Materials Project or the COD lists a sample in its space group.", "No lower state came from starting with parallel or opposed spins."]}, "run_times": {"relaxation_and_ground_state": ["r²SCAN single point, 12 runs: from 11 s (15 atoms, 32 k-points, spin-polarised) to 77 s (30 atoms, 4×4×4 k-mesh, spin-polarised, light settings) on 4 vCPUs, summing to 8.3 min.", "r²SCAN relaxation (15 atoms, 128 k-points, 7 steps): 21 s on 4 vCPUs (AMD EPYC 9R45).", "r²SCAN single point with band energies (15 atoms, 128 k-points, bands at 136 k-points): 56 s on 4 vCPUs (Intel Xeon 6975P-C).", "Together these used 38 vCPU-minutes."]}}